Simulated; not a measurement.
{"formula": "La3Nb2N5Se2", "space_group": "I4/mmm", "property": "surface energy and work function", "of": {"face": "(1 0 3)", "termination": "half a plane of La, with Se at 0.39 Å beneath it as cut"}, "method": {"name": "r²SCAN on a slab", "program": "dft", "known_error": "In our r²SCAN tests, work functions were 0.2 eV too low on average and up to 0.7 (37 faces of 16 crystals), and five elements' mean surface energies within 21% of measurement; compounds' are untested."}, "notes": ["The surface stress is rough: in our test on one face of a metal, it went from 0.8 to 1.9 N/m with the mesh and the thickness.", "The cut leaves half of one plane on each side, and a face that ends in a whole plane can have very different values.", "The cut breaks 14.4 La–N (2.68 to 2.97 Å), 7.2 La–Se (3.08 Å), 3.6 Nb–N (2.07 Å) and 3.6 Nb–Se (2.91 Å) bonds per nm², for the two new faces together.", "The slab is bare and stoichiometric. A learned potential (PET-OMat) chose its cut and starting positions, from which r²SCAN relaxed it, with its middle held. A reconstruction may have been missed, and no other thickness was tried."], "caution": "Some of these results are doubtful; see the notes after them.", "values": {"surface_energy_J_per_m2": 1.24, "work_function_eV": null, "tensile_surface_stress_averaged_over_directions_N_per_m": 2.3, "outer_atoms_move_out_from_slab_middle_A": {"La": -0.44}}, "structure": {"cell": {"a": 4.118, "c": 24.051}, "sites": [["La", "2a", 0, 0, 0], ["La", "4e", 0, 0, 0.1608], ["Nb", "4e", 0, 0, 0.419], ["N", "2b", 0, 0, 0.5], ["N", "8g", 0, 0.5, 0.0891], ["Se", "4e", 0, 0, 0.2979]], "relaxed_in": "r²SCAN", "starting_structure": "a calculated one from the Alexandria database", "slab": {"atoms": 72, "thickness_A": 11.0, "surface_cell": {"a": 8.24, "b": 13.67, "gamma": 98.7}}}, "ground_state": {"method": "r²SCAN", "program": "dft", "energy_above_hull_meV_per_atom": 0, "magnetic_order": "none"}, "notes_on_the_results": {"notes": ["The crystal has next to no gap, but the slab has one of 0.56 eV, and its Fermi level is taken at the middle of that. So its levels are unreliable, and aren't given as values.", "Relaxed in a learned potential, the crystal itself gains a little by distorting, which may have lowered this surface energy by up to 0.07 J/m².", "Another cut of this face gives 1.26 J/m², as the mean of its two sides.", "The remaining notes are on the crystal's structure and ground state.", "In r²SCAN, a gap as narrow as this crystal's is often half the real one, or less."]}, "run_times": {"this_property": ["The learned potential PET-OMat, first guess at the structure, which DFT may not use (12 atoms): 14 s on 4 vCPUs (AMD EPYC).", "The learned potential PET-OMat, screening and relaxations of candidate slabs, 4 runs (at most 112 atoms): from 83 s (1 face) to 6.3 min (12 faces) on 16 vCPUs (AMD EPYC), summing to 14 min.", "r²SCAN relaxation in a fixed cell, 5 runs (cell with vacuum, 7 steps): from 78 s to 3.1 min (both of those: 36 atoms, 27 k-points) on 16 vCPUs, summing to 10 min.", "r²SCAN single point, 10 runs: from 36 s (12 atoms, 1,150 k-points) to 3.1 min (36 atoms, 56 k-points, cell with vacuum) on 16 vCPUs, summing to 15 min.", "r²SCAN single point with band energies, 5 runs (cell with vacuum): from 1.8 min (48 atoms, 50 k-points, bands at 18 k-points) to 3.2 min (72 atoms, 28 k-points, bands at 17 k-points) on 16 vCPUs, summing to 12 min.", "Together these used 14 vCPU-hours.", "These runs were for 5 cuts of its faces together."]}}